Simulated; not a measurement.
{"formula": "Li2S", "space_group": "Fm-3m", "property": "relaxed structure and ground state", "method": {"name": "r²SCAN", "program": "VASP 6.6.1", "in_general": "The crystal is relaxed with density functional theory in VASP, a plane-wave PAW code, using r²SCAN, a meta-GGA functional, with spin. DFT starts from a learned potential's guess (PET-MAD or PET-OMat) where that lies near the starting structure, and from the starting structure too where the guess goes far. A few collinear magnetic orders are tried wherever a moment survives, and the relaxation keeps the starting symmetry unless such an order lowers it. All this is at 0 K, for perfectly ordered crystals, without zero-point energy, spin–orbit coupling, a Hubbard U or long-range dispersion forces. VASP gives the energies, forces and stresses, and our own optimiser moves the atoms and the cell, with the stress corrected for the finite cutoff."}, "structure": {"cell": {"a": 5.691}, "sites": [["Li", "8c", 0.25, 0.25, 0.25], ["S", "4a", 0, 0, 0]], "relaxed_in": "r²SCAN", "starting_structure": "a measured one from the Crystallography Open Database", "before_relaxation": {"space_group": "Fm-3m", "cell": {"a": 5.723}, "sites": [["Li", "8c", 0.25, 0.25, 0.25], ["S", "4a", 0, 0, 0]]}}, "values": {"volume_Å3_per_atom": 15.36, "density_g_per_cm3": 1.66, "formation_energy_eV_per_atom": -1.514, "cohesive_energy_eV_per_atom": 3.54, "band_gap_eV": 3.88, "least_direct_gap_eV": 4.94, "magnetic_order": "none"}, "measured": ["Measured at an unlisted temperature: a = 5.723 Å (Solid State Ionics, Proc. Symp. A2 Int. Conf. Adv. Mater. 1991, 325, 1992; COD 1539542). The relaxed volume is 1.7% smaller."], "notes_on_the_results": {"notes": ["Relaxed Li₂S: space group Fm-3m, 3 atoms in the primitive cell, 15.36 Å³ per atom, 1.66 g/cm³", "Neighbours: Li has 4 S at 2.46 Å [LiS₄ tetrahedron]. S has 8 Li at 2.46 Å [SLi₈ cube]. The shortest Li–Li distance is 2.85 Å.", "Formation energy: −1.514 eV per atom, from bcc Li (space group Im-3m) and orthorhombic S₈ (space group Fddd).", "Cohesive energy: 3.54 eV per atom, from free atoms. The elements' own are Li 1.58, S 2.93.", "Magnetism: no moments survive from a start with parallel spins.", "Band gap (r²SCAN): 3.88 eV, indirect, from Γ to X. The least direct gap is 4.94 eV, at Γ."]}, "run_times": {"this_calculation": ["VASP, r²SCAN single point, 2 runs (3 atoms): 30 s (5×5×5 k-mesh, spin-polarised, light settings) and 34 s (432 k-points) on 4 vCPUs (AMD EPYC).", "The learned potential PET-OMat, finite-difference Hessian to precondition DFT's relaxation (3 atoms): 8 s on 4 vCPUs (Intel Xeon).", "VASP, r²SCAN relaxation (3 atoms, 5×5×5 k-mesh, 3 steps): 71 s on 4 vCPUs (AMD EPYC).", "VASP, r²SCAN single point with band energies (3 atoms, 6×6×6 k-mesh, bands at 56 k-points): 55 s on 4 vCPUs (AMD EPYC).", "Together these used 13 vCPU-minutes."]}}